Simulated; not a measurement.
{"formula": "Mo2S3", "space_group": "P2_1/m", "property": "relaxed structure and ground state", "method": {"name": "r²SCAN-L", "program": "VASP 6.6.1", "in_general": "The crystal is relaxed with density functional theory in VASP, a plane-wave PAW code, using r²SCAN-L, a meta-GGA functional that takes the density's Laplacian in place of the orbitals' kinetic energy, with spin. DFT starts from a learned potential's guess (PET-MAD or PET-OMat) where that lies near the starting structure, and from the starting structure too where the guess goes far. A few collinear magnetic orders are tried wherever a moment survives, and the relaxation keeps the starting symmetry unless such an order lowers it. All this is at 0 K, for perfectly ordered crystals, without zero-point energy, spin–orbit coupling, a Hubbard U or long-range dispersion forces. VASP gives the energies, forces and stresses, and our own optimiser moves the atoms and the cell, with the stress corrected for the finite cutoff. With moments it converges badly in VASP at these settings. In our tests on 16 small magnets a tenth of its runs failed, and only four crystals had a result after four or more hours on 16 CPUs. Four elements that it doesn't take here converged in it to energies that seem too low by over 0.1 eV per atom, and a compound could do the same.", "caveats": ["The ground state's runs didn't search the filling of the open d or f shell, so a state of lower energy, perhaps with a gap, may have been missed.", "In our tests this functional took one or more elements, which it isn't run on, to energies that seem too low by over 0.1 eV per atom. A compound could do the same."]}, "structure": {"cell": {"a": 6.148, "b": 3.217, "c": 8.724, "beta": 102.59}, "sites": [["Mo", "2e", 0.107, 0.25, 0.1234], ["Mo", "2e", 0.3147, 0.25, 0.511], ["S", "2e", 0.5045, 0.25, 0.3038], ["S", "2e", 0.7257, 0.25, 0.0141], ["S", "2e", 0.9706, 0.25, 0.658]], "relaxed_in": "r²SCAN-L", "starting_structure": "a measured one from the Crystallography Open Database", "before_relaxation": {"space_group": "P2_1/m", "cell": {"a": 6.092, "b": 3.208, "c": 8.634, "beta": 102.43}, "sites": [["Mo", "2e", 0.108, 0.25, 0.132], ["Mo", "2e", 0.31, 0.25, 0.509], ["S", "2e", 0.505, 0.25, 0.303], ["S", "2e", 0.729, 0.25, 0.016], ["S", "2e", 0.963, 0.25, 0.661]]}}, "values": {"volume_Å3_per_atom": 16.84, "density_g_per_cm3": 5.68, "formation_energy_eV_per_atom": -0.802, "band_gap_eV": 0.0, "magnetic_order": "ferromagnetic", "net_spin_moment_μB_per_formula_unit": 0.16, "largest_atomic_spin_moment_μB": 0.1}, "measured": ["Measured at an unlisted temperature: a = 6.092 Å, b = 3.208 Å, c = 8.634 Å and β = 102.43° (Journal of Solid State Chemistry 2, 188, 1970; COD 1527605). The relaxed volume is 2.2% larger. In the measured cell, the relaxed fractional coordinates put every atom within 0.08 Å of its measured place. One Mo atom's 2 nearest Mo in the measured crystal lie at a mean of 2.87 Å, and in the relaxed one the same atoms lie at a mean of 2.78 Å. Either the calculation or the measurement may be at fault, since published coordinates are often much less sure than the cell."], "notes_on_the_results": {"notes": ["Relaxed Mo₂S₃: space group P2_1/m, 10 atoms in the primitive cell, 16.84 Å³ per atom, 5.68 g/cm³", "Neighbours: Mo1 has 6 S at 2.33 to 2.62 Å and 4 Mo (2 at 2.78 and 2 at 3.22 Å) [MoS₆ octahedron, uneven bonds, angles 76 to 108°]. Mo2 has 6 S at 2.36 to 2.70 Å and 4 Mo (2 at 2.83 and 2 at 3.22 Å) [MoS₆ octahedron, uneven bonds, angles 77 to 107°]. S1 has 4 Mo (1 at 2.36, 2 at 2.38 and 1 at 2.60 Å). S2 has 3 Mo (1 at 2.33 and 2 at 2.37 Å). S3 has 5 Mo (2 at 2.59, 2 at 2.62 and 1 at 2.70 Å).", "Formation energy: −0.802 eV per atom, from bcc Mo (space group Im-3m) and orthorhombic S₈ (space group Fddd).", "Magnetism: undecided, since no order with opposed spins was tried. The results here are for parallel spins, which make it ferromagnetic, with a net moment of 0.16 μB per formula unit (μ₀M = 0.021 T). The moments within atomic spheres, whose radii are about 0.4 of each atom's shortest bond and so grow with it, are Mo1 0.10 μB. DFT often gives a metal weak moments that the real one lacks, so these may not be real.", "This is the lowest state found from two collinear starts. On the structure relaxed from parallel spins, rougher runs with fewer k-points give the states these energies in meV per magnetic atom: parallel, 0; no moments, +4.0. With each relaxed and with the full k-points, the best other state lies 7.1 meV per magnetic atom higher. The atoms that count as magnetic here are half of the Mo.", "Band gap (r²SCAN-L): none, so it is a metal. The density of states at the Fermi level, averaged over about 0.1 eV, is 0.35 per eV per atom. Its spin polarisation is 28%, in favour of the majority spin."]}, "run_times": {"this_calculation": ["VASP, r²SCAN-L single point, 2 runs (10 atoms, light settings): 3.4 min (140 k-points) and 3.5 min (30 k-points, spin-polarised) on 4 vCPUs.", "VASP, r²SCAN-L single point, 3 runs (10 atoms): from 2.2 min (294 k-points) to 12 min (294 k-points, spin-polarised) on 16 vCPUs, summing to 21 min.", "The learned potential PET-OMat, finite-difference Hessian to precondition DFT's relaxation, 3 runs (10 atoms): 12 to 14 s each on 4 vCPUs (AMD EPYC), summing to 40 s.", "VASP, r²SCAN-L relaxation, 2 runs (10 atoms): 6.4 min (294 k-points, 3 steps) and 45 min (120 k-points, spin-polarised, 4 steps) on 16 vCPUs (AMD EPYC).", "VASP, r²SCAN-L relaxation (10 atoms, 294 k-points, spin-polarised, 3 steps): 32 min on 32 vCPUs (AMD EPYC).", "VASP, r²SCAN-L single point with band energies (10 atoms, 294 k-points, bands at 216 k-points, spin-polarised): 7.2 min on 32 vCPUs (Intel Xeon).", "Together these used 41 vCPU-hours."]}}